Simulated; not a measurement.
{"formula": "SiO2", "space_group": "P2_1/c", "property": "lattice thermal conductivity", "of": {"temperature_K": 300}, "method": {"name": "the phonons' Boltzmann equation with three-phonon, four-phonon and isotope scattering, and wave-like tunnelling between branches, on forces from r²SCAN", "program": "The DFT code, and phono3py 4.13, with our own scripts for the force constants, the four-phonon rates and the isotopes' scattering", "known_error": "In our test of r²SCAN near 300 K on 44 crystals that are bonded in three dimensions, it lay typically 13% above single crystals' measured values and 50% above polycrystals', and one in ten was off by a factor of 2. Our first tests had four-phonon rates from the quartic constants alone. With this record's method, on r²SCAN's or r²SCAN+rVV10's forces from the DFT code, 68 crystals' conductivities near 300 K lay a median of 12% above their measured values, and missed them by a factor of 1.3 on average. Most of those have no molecular ion."}, "notes": ["The conductivity is a mean over directions, for the perfect lattice as it is at 0 K, whether or not that survives to this temperature.", "The force constants were fitted to the forces in 70 randomly displaced supercells, with Born charges found by perturbation theory with r²SCAN.", "The strongest bonds set the cubic forces' share, which says little of a loosely held atom.", "The carriers' medians are weighted by the heat that each mode carries, and that of the free path needn't be the product of the other two. These medians follow whichever modes still carry the heat, so more scattering can raise them.", "Branches are counted from the lowest at each wavevector.", "The phonons' mesh has 275 wavevectors, and a listed mode's share of the heat is that of all its equivalent wavevectors together. The modes nearest Γ also stand for the longer waves that the mesh misses, so their shares, and those of the lowest frequencies, depend on the mesh.", "Tunnelling between branches is in the conductivity, and is left out of the shares of the heat and of the medians.", "The grains' walls are taken to scatter every phonon. The values by axis within one grain have the bulk crystal's tunnelling.", "An element's sites are numbered in the order in which the structure lists them.", "Wavevectors q are in the reciprocal axes of the conventional cell.", "The remaining notes are on the crystal's structure and ground state.", "The gap in r²SCAN is typically 20 to 30% too narrow, by our tests."], "caution": "The crystal's structure or ground state is in some doubt; see the notes after the results.", "values": {"conductivity_W_per_m_K": 4.8, "conductivity_by_axis_W_per_m_K": {"a": 3.9, "b": 5.7, "c": 4.4}, "principal_conductivities_W_per_m_K": [3.8, 5.0, 5.7], "isotopically_pure_conductivity_W_per_m_K": 4.8, "conductivity_in_100_nm_grains_W_per_m_K": 4.6, "conductivity_by_axis_within_one_100_nm_grain_W_per_m_K": {"a": 3.7, "b": 5.4, "c": 4.2}, "frequency_below_which_heat_is_carried_in_100_nm_grains_cm-1": {"50%": 120, "90%": 469}, "percent_of_heat_by_the_lowest_three_branches_in_100_nm_grains": 23, "lattice_thermal_diffusivity_mm2_per_s": 2.8, "isochoric_heat_capacity_MJ_per_m3_K": 1.72, "heat_carriers": {"median_free_path_nm": 4.4, "median_speed_km_per_s": 3.9, "median_lifetime_ps": 1.0, "percent_of_heat_capacity_that_carries_half_the_heat": 11}, "frequency_below_which_heat_is_carried_cm-1": {"50%": 115, "90%": 449}, "percent_of_heat_by_frequency_cm-1": {"0 to 100": 44, "100 to 200": 25, "200 to 300": 15, "300 to 400": 5, "400 to 500": 2, "500 to 600": 4, "600 to 700": 4, "over 700": 2}, "percent_of_heat_by_branch": {"1": 8, "2": 6, "3": 11, "4": 6, "5": 8, "6": 7, "7 to 72": 54}, "modes_that_carry_the_most_heat": [{"branch": 3, "at": "q = (0, 1/11, 0)", "equivalent_wavevectors": 2, "frequency_cm-1": 29, "speed_km_per_s": 4.7, "lifetime_ps": 22, "percent_of_heat": 1.6}, {"branch": 1, "at": "q = (0, 1/11, 0)", "equivalent_wavevectors": 2, "frequency_cm-1": 18, "speed_km_per_s": 3.0, "lifetime_ps": 26, "percent_of_heat": 0.7}, {"branch": 3, "at": "q = (1/5, 0, 0)", "equivalent_wavevectors": 2, "frequency_cm-1": 46, "speed_km_per_s": 5.1, "lifetime_ps": 5.3, "percent_of_heat": 0.6}, {"branch": 3, "at": "q = (0, 0, 1/5)", "equivalent_wavevectors": 2, "frequency_cm-1": 28, "speed_km_per_s": 3.0, "lifetime_ps": 11, "percent_of_heat": 0.5}, {"branch": 2, "at": "q = (1/5, 1/11, 0)", "equivalent_wavevectors": 4, "frequency_cm-1": 41, "speed_km_per_s": 4.2, "lifetime_ps": 3.2, "percent_of_heat": 0.4}, {"branch": 3, "at": "q = (2/5, 3/11, −1/5)", "equivalent_wavevectors": 4, "frequency_cm-1": 58, "speed_km_per_s": 5.6, "lifetime_ps": 2.4, "percent_of_heat": 0.4}, {"branch": 1, "at": "q = (1/5, 4/11, −2/5)", "equivalent_wavevectors": 4, "frequency_cm-1": 55, "speed_km_per_s": 6.5, "lifetime_ps": 1.6, "percent_of_heat": 0.3}, {"branch": 3, "at": "q = (1/5, 1/11, −1/5)", "equivalent_wavevectors": 4, "frequency_cm-1": 46, "speed_km_per_s": 3.9, "lifetime_ps": 3.0, "percent_of_heat": 0.3}], "heat_capacity_weighted_anharmonic_linewidth_percent_of_frequency": 3.1, "cubic_forces_at_classical_thermal_displacements_percent_of_harmonic": 12, "four_phonon_percent_of_heat_carrying_phonons_scattering": 11, "tunnelling_percent_of_conductivity": 17}, "measured": ["Measured on SiO2 (amorphous, fused silica): thermal conductivity 1.4 W/(m K) (bulk).", "Measured on SiO2 (low quartz, P3121): thermal conductivity 6 W/(m K) (single crystal, in the basal plane, 298 K).", "Measured on SiO2 (quartz, P3121): thermal conductivity 11.4 W/(m K) (single crystal, along c, 273 K).", "Measured on SiO2 (amorphous, fused silica (transparent)): thermal conductivity 1.38 W/(m K).", "Measured on SiO2 (hexagonal): thermal conductivity 6.8 W/(m K) (in the basal plane, 298 K).", "Measured on SiO2 (quartz, P3121): thermal conductivity 12 W/(m K) (along c, 323 K).", "Measured on SiO2 (P3221): thermal conductivity 7.15 W/(m K) (powder, 295 K).", "Measured on SiO2 (quartz, P3121): thermal conductivity 6.82 W/(m K) (single crystal, in the basal plane, 273 K).", "Measured on SiO2 (α-quartz, P3121): thermal conductivity 10.7 W/(m K) (single crystal, along c, 323 K)."], "structure": {"cell": {"a": 8.524, "b": 4.939, "c": 9.796, "beta": 124.09}, "sites": [["Si", "4e", 0.1241, 0.107, 0.2876], ["Si", "4e", 0.374, 0.2414, 0.6628], ["O", "4e", 0.057, 0.7041, 0.768], ["O", "4e", 0.1988, 0.1602, 0.1708], ["O", "4e", 0.2959, 0.164, 0.4754], ["O", "4e", 0.4723, 0.5197, 0.2796]], "relaxed_in": "r²SCAN", "starting_structure": "a calculated one from the Materials Project"}, "ground_state": {"method": "r²SCAN", "program": "dft", "energy_above_hull_meV_per_atom": 8, "magnetic_order": "none"}, "notes_on_the_results": {"notes": ["The isotopes' scattering is by Tamura's formula, with each atom's density of modes from our own sum over 13,888 wavevectors, in place of phono3py's widths.", "The four-phonon rates are our own sum of the golden rule. Beside the quartic constants, their amplitude has the cubic ones in second order, which cancel much of the quartic term where stiff bonds swing.", "Resonances, which the three-phonon rates already count, are subtracted from the four-phonon ones, and a rate that then falls below zero is set to zero.", "The direction of the lowest principal value lies 12° from a.", "The conductivity would be 14% higher without four-phonon scattering, and 4% lower in the relaxation-time approximation.", "Our own correction for the longest sound waves, which phono3py's mesh samples poorly, gives 2% of the conductivity.", "Tunnelling isn't calculated again for the mean values without four-phonon scattering, with one isotope of each element and in grains, but is held at 0.81 W/(m K).", "By the fitted force constants, the lowest optical mode at Γ is 35 cm⁻¹, with 87% of its kinetic energy on O (40% on O4 and 29% on O3) and 13% on Si (11% on Si1); and the lowest mode of the waves that double the cell, at q = (0, 0, 1/2), is 23 cm⁻¹, with 66% of its kinetic energy on O (49% on O4) and 34% on Si (25% on Si2). Under 40 cm⁻¹ the fit can be off by tens of cm⁻¹, and can hide a weak instability.", "A separate calculation of its harmonic spectrum, by frozen waves, found no imaginary mode at its own wavevectors.", "The remaining notes are on the crystal's structure and ground state.", "The crystal lies 8 meV per atom above another structure of this formula, a measured one (COD 9005017) in space group P3_221."]}, "run_times": {"this_property": ["Drawing of randomly displaced supercells: 3 s on 4 vCPUs (AMD EPYC).", "r²SCAN single point, 74 runs: from 7 s (72 atoms, 4 k-points) to 25 s (72 atoms, 2×2×2 k-mesh) on 16 vCPUs, summing to 16 min.", "r²SCAN DFPT permittivity and Born charges with their ground state (24 atoms, 32 k-points, further k-points of its own for the field's response): 19 s on 16 vCPUs (AMD EPYC).", "phono3py and our own script, phonon Boltzmann transport with three-phonon scattering and randomly sampled four-phonon processes, after a fit of force constants to given forces (24 atoms, 275 three-phonon q-points): 13 min on 16 vCPUs (AMD EPYC).", "Together these used 7.7 vCPU-hours."]}}